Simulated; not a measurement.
{"formula": "Sr2Zr3O8", "space_group": "C2/m", "property": "point defect", "of": {"defect": "Zr vacancy", "site": ["Zr", "4h", 0, 0.2631, 0.5]}, "method": {"name": "r²SCAN supercell at one k-point, searched from several starting structures in PBEsol, corrected for its size, and set against HSE06's band edges", "program": "VASP 6.6.1, with our DFT code for the band edges and the permittivity, our DFT code for the search for higher spins, and pydefect 0.10.1 for the correction"}, "notes": ["At a charge of −2 or above, the vacancy's holes can bond the anions around it in many ways. So further starting structures brought those anions together, or moved one towards the empty site. The most promising new structures, if any, were also relaxed in r²SCAN, and count where it finds them clearly lower. A still lower one isn't ruled out.", "The remaining notes are on the crystal's structure and ground state.", "The gap in r²SCAN is typically 20 to 30% too narrow, by our tests."], "caution": "Some of these results are doubtful; see the notes after them.", "values": {"host_band_gap_eV": 5.5, "stable_charges": null, "transition_levels": [{"charges": "+4/+3", "above_valence_band_eV": null, "below_conduction_band_eV": null}, {"charges": "+3/+2", "above_valence_band_eV": null, "below_conduction_band_eV": null}, {"charges": "+2/+1", "above_valence_band_eV": 1.23, "below_conduction_band_eV": 4.27}, {"charges": "+1/-1", "above_valence_band_eV": null, "below_conduction_band_eV": null}, {"charges": "-1/-2", "above_valence_band_eV": 2.14, "below_conduction_band_eV": 3.37}, {"charges": "-2/-4", "above_valence_band_eV": 2.39, "below_conduction_band_eV": 3.12}], "formation_energy_with_fermi_level_at_valence_band_top_eV": {"+4": 1.52, "+3": null, "+2": 3.01, "+1": 4.24, "0": 5.79, "-1": 7.29, "-2": 9.43, "-3": 12.0, "-4": 14.2}, "formation_energy_with_fermi_level_in_mid_gap_eV": 3.19, "growth_for_these_energies": {"favours_the_defect": "most", "chemical_potentials_from_elements_at_0_K_eV": {"Zr": -9.05}, "in_equilibrium_with": ["the phases into which the crystal would decompose, in its place", "O₂ gas at 1000 K and 1 bar", "solid SrZrO₃ from the Materials Project", "solid Sr₂Zr₇O₁₆ from the Materials Project"]}, "opposite_growth": {"chemical_potentials_from_elements_at_0_K_eV": {"Zr": -0.37}, "in_equilibrium_with": ["the phases into which the crystal would decompose, in its place", "solid SrZrO₃ from the Materials Project", "solid Sr₂Zr₇O₁₆ from the Materials Project", "solid ZrO (structure by analogy)"], "adds_to_formation_energy_eV": 8.68}, "unpaired_electrons": {"+4": 2, "+3": 1, "+2": 0, "+1": 1, "-1": 1, "-2": 0, "-4": 0}, "capture_of_a_carrier": {"charge_before": -2, "captures": "electron", "zero_phonon_line_eV": 2.94, "relaxation_energy_eV": null, "mean_phonon_energy_meV": null, "huang_rhys_factor": null, "classical_barrier_to_nonradiative_capture_eV": null, "emission_peak_if_radiative_eV": null, "emission_width_at_300_K_eV": null}}, "structure": {"cell": {"a": 11.857, "b": 6.581, "c": 5.492, "beta": 110.93}, "sites": [["Sr", "4i", 0.2801, 0, 0.842], ["Zr", "2a", 0, 0, 0], ["Zr", "4h", 0, 0.2631, 0.5], ["O", "4i", 0.0966, 0, 0.4079], ["O", "4i", 0.3972, 0, 0.5465], ["O", "8j", 0.1037, 0.2163, 0.8916]], "relaxed_in": "r²SCAN", "starting_structure": "a guess, made by putting other elements into a structure that a learned potential had relaxed, and scaling its cell"}, "ground_state": {"method": "r²SCAN", "program": "our DFT code", "energy_above_hull_meV_per_atom": 62, "magnetic_order": "none"}, "notes_on_the_results": {"notes": ["Charges from +4 to −4 were calculated, in a supercell of 65 atoms whose images lie 10.0 Å apart. There, at one mean-value k-point, away from Γ, VASP relaxed 84 defect structures with PBEsol, and then, with r²SCAN, the best at each charge that the defect held. A relaxation stops, often at its first step in the second functional, once it is predicted to gain under 4 meV more in the first or 8 meV in the second, and that gain is counted. One that runs out of steps may have up to 50 meV left. The size correction (after Kumagai and Oba) uses a static permittivity of 9.8 to 19.8 by axis. Of two sites it is on the one that is lowest at a charge of −4, by 0.55 eV in PBEsol. Its other charges were started only there, and on another site its levels may differ.", "Aligned by the mean electrostatic potential, HSE06's valence-band top lies 0.73 eV below r²SCAN's, and its conduction-band bottom 0.35 eV above r²SCAN's, whose gap is 4.42 eV with the supercell's settings. Unless it is said below, a deep level stays put while those edges move, so its depth changes by that edge's shift.", "The level (−2/−4) takes more than one electron at once (negative U), and there the charge −3 lies 0.18 eV higher.", "At a charge of −4, its 6 nearest O (at first 2.05 to 2.23 Å away) move about 0.4 Å outwards. At a charge of −2, its 6 nearest O (at first 2.05 to 2.23 Å away) move by up to 0.7 Å outwards and 0.3 Å inwards, and two O have formed a bond of 1.50 Å. At a charge of −1, with one unpaired electron and 93% of the atoms' spin on two O, its 6 nearest O (at first 2.05 to 2.23 Å away) move by up to 0.6 Å outwards and 0.4 Å inwards, and two O have formed a bond of 1.35 Å. At a charge of +1, with one unpaired electron and 95% of the atoms' spin on four O, one O atom nearby moves 1.0 Å, and then has 1 O at 1.42 Å, while 5 other O atoms move 0.5 to 1.0 Å, and 4 atoms have between them formed 2 O–O bonds of 1.42 Å. At a charge of +2, one O atom nearby moves 1.2 Å towards the site, and then has 1 O at 1.38 Å, while 2 other O atoms move 0.6 to 1.2 Å, and 4 atoms have between them formed 2 O–O bonds of 1.38 Å.", "At a charge of 0 it or the atoms near it can rearrange, but the best such structure that was found seems to miss being stable by 0.02 eV (which isn't settled) where it comes nearest: one O atom nearby moves 1.7 Å towards the site, and then has 2 O at 1.45 to 1.50 Å.", "These energies put the crystal 62 meV per atom above its competing phases of other formulas, so it is taken as level with them, which narrows the chemical potentials' range or fixes them.", "Where a closed shell's last filled and first empty orbitals lay close in energy and were at least partly localised, our DFT code relaxed it in r²SCAN both without spin and as a triplet. For the charge of +4, where they lay 0.19 eV apart, the triplet was then relaxed in VASP too, and there it lies 0.69 eV lower than the closed shell, and so takes its place. No state with opposed spins and no net moment was sought.", "At a charge of −2 the defect can capture an electron from the conduction-band bottom, which frees 2.94 eV. The energy that the atoms then give to phonons is uncertain, since before they move the captured carrier may lie partly in a band, so it isn't given, and nor is what follows from it. Any error in HSE06's gap passes into these energies. This capture is at the level (−2/−3), 2.57 eV above the valence-band top and 2.94 eV below the conduction-band bottom. That isn't among the levels above, since the state at a charge of −3 seems to miss being stable by 0.18 eV (which isn't settled) where it comes nearest. In that state, with one unpaired electron and 85% of the atoms' spin on two O, its 6 nearest O (at first 2.05 to 2.23 Å away) move by 0.3 to 0.5 Å outwards. The electron is taken from its band's edge, though by this method it first traps itself in this crystal, by 0.35 eV, which would lower the zero-phonon line by as much.", "This method gives each carrier all of its band edge's move from r²SCAN to HSE06, or none of it, though a carrier may really take a part. Carriers that several atoms near the defect share are given none, which may leave the calculated state too low at a charge of +4, +3, +2 and +1. So the energy at a charge of +3 turns on that, and isn't settled. That leaves the list of stable charges and the levels (+4/+3), (+3/+2) and (+1/−1) unsettled.", "These numbers aren't settled, and are only for information. The charges that came out stable are +4, +3, +2, +1, −1, −2 and −4. With the Fermi level at the valence-band top, the formation energy came out at 2.10 eV at a charge of +3. Counted from the valence-band top, the runs put the level (+4/+3) at 0.58 eV, the level (+3/+2) at 0.91 eV and the level (+1/−1) at 1.52 eV.", "O₂ is taken as no richer than at 1000 K and 1 bar, and all else is at 0 K. With the Fermi level less than 1.95 eV below the conduction-band bottom its energy is below zero, so it would form until it had pushed the Fermi level back. No growth is in equilibrium with so unstable a crystal. Its own atoms' chemical potentials are on average 0.06 eV higher than those that are used, and one element's may be many times that, which would shift the formation energies, but not the levels.", "The size correction reaches 3.1 eV, so the energy at a charge of −3 and −4 is less sure. By this method, the last hole at a charge of +4 and +3 is bound hardly more deeply, if at all, than one that traps itself in the perfect crystal, which gains 0.77 eV with its self-interaction avoided. So it may belong or pass to the host, and those charges may not be stable. Its structure at a charge of +4 and +3 isn't described here, and may differ by bonds that are broken or made. Only the nearest neighbours are listed, so longer bonds may be left out. HSE06 often makes so wide a gap too narrow, by a few tenths of an eV or, in the widest, by over 2 eV, so levels may lie further from one edge or both than is given, and one just inside the true gap may be missed. The edges' error also passes into the formation energies of charged states, and of those with a shallow or localised carrier."], "on_the_method": {"known_error": "This sort of defect wasn't checked systematically, but donors' levels deeper than 0.1 eV were 0.4 eV from measured ones on average, and anion vacancies' 0.6 eV; formation energies were 0.5 eV off for Schottky and Frenkel pairs, nearly all in halides, and a like calculation of neutral oxygen vacancies was 0.8 eV off."}}, "run_times": {"this_property": ["Our DFT code, r²SCAN single point (13 atoms, 48 k-points): 6 s on 4 vCPUs (AMD EPYC).", "Our DFT code, HSE06 single point with band energies (13 atoms, 30 k-points, bands at 6 k-points): 82 s on 16 vCPUs (AMD EPYC).", "Our DFT code, r²SCAN single point with band energies (13 atoms, 100 k-points, bands at 4 k-points): 10 s on 4 vCPUs (AMD EPYC).", "Our DFT code, r²SCAN DFPT Γ-point phonons, permittivity and Born charges with their ground state (13 atoms, 48 k-points, further k-points of its own for the field's response): 20 s on 16 vCPUs (AMD EPYC).", "pydefect, finite-size charge corrections, 85 runs: 2 to 5 s each on 4 vCPUs, summing to 3.6 min.", "Our DFT code, r²SCAN relaxation of a supercell's atoms, to compare its spins, 2 runs (64 atoms, 1 k-point): 2.5 min (3 steps) and 4.9 min (spin-polarised, 9 steps) on 4 vCPUs (Intel Xeon).", "Its runs, timed or not, include those on the perfect crystal, and any on an element, but not those behind its hull of competing phases."]}}